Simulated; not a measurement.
{"formula": "Y2Mo4O15", "space_group": "P2_1/c", "property": "the gap in a hybrid whose share of exact exchange follows the crystal's screening", "method": {"name": "a dielectric-dependent hybrid, starting from the crystal as relaxed in r²SCAN", "program": "dft", "run_in": "DD-r²SCANH with spin–orbit coupling", "in_general": "DD-r²SCANH is r²SCAN with a share 1/ε∞ of exact exchange at every range. Elements beyond Ni bring spin–orbit coupling, except beside some lanthanides. Zero-point motion, narrowing wide gaps by up to 1 eV, is omitted. Allowing for both, over 39 solids (Riemelmoser et al., 2026, Nat. Commun. 17, 8323) its mean error was 0.1 eV for gaps under 4.5 eV and 0.4 above. HSE06 rivals it only below 2 eV. The DFT code gives the permittivity and the levels, and our own scripts find the band edges among them.", "caveats": ["This hybrid has no fitted number, but its authors chose r²SCAN as its base by agreement with measured band gaps, and this crystal may have been among those compared."]}, "notes": ["The DFT code calculated the crystal as relaxed in r²SCAN, with no atom moved, in the dielectric-dependent hybrid DD-r²SCANH, which here is r²SCAN with 29.3% exact exchange at every range."], "structure": {"cell": {"a": 6.818, "b": 9.605, "c": 10.587, "beta": 105.27}, "sites": [["Y", "4e", 0.2892, 0.0231, 0.7246], ["Mo", "4e", 0.1196, 0.0962, 0.1551], ["Mo", "4e", 0.4195, 0.7435, 0.9893], ["O", "2a", 0, 0, 0], ["O", "4e", 0.0523, 0.0292, 0.2914], ["O", "4e", 0.1108, 0.2227, 0.6461], ["O", "4e", 0.2557, 0.6352, 0.3843], ["O", "4e", 0.2814, 0.6529, 0.0821], ["O", "4e", 0.3767, 0.0567, 0.1812], ["O", "4e", 0.3802, 0.168, 0.9006], ["O", "4e", 0.4791, 0.1266, 0.6039]], "relaxed_in": "r²SCAN", "starting_structure": "a measured one from the Crystallography Open Database"}, "values": {"band_gap_by_DD-r²SCANH_in_eV": 6.21, "excess_of_the_least_direct_gap_over_the_band_gap_by_DD-r²SCANH_in_eV": 0.06, "electronic_permittivity_by_r²SCAN": 3.41}, "notes_on_the_results": {"notes": ["That share is the inverse of the electronic permittivity, which by perturbation theory in r²SCAN is 3.41, the mean of the principal values 3.30, 3.44 and 3.49.", "Band gap in DD-r²SCANH, with spin–orbit coupling: 6.21 eV, indirect, from the zone-boundary point k = (0.5, 0, 0) to Γ. The least direct gap is 6.26 eV, at the zone-boundary point k = (0.5, 0, 0). Without the coupling the band gap is the same. The change that the coupling makes was found on a coarser k-mesh. Here k is in the reciprocal axes of the conventional cell."]}, "run_times": {"this_calculation": ["r²SCAN DFPT permittivity and Born charges with their ground state (42 atoms, 20 k-points, further k-points of its own for the field's response): 27 s on 16 vCPUs (AMD EPYC).", "r²SCAN-based global hybrid single point with band energies (42 atoms, 12 k-points, bands at 7 k-points): 5.6 min on 32 vCPUs (Intel Xeon).", "r²SCAN-based global hybrid single point with band energies (42 atoms, 6 k-points, bands at 7 k-points): 4.6 min on 16 vCPUs (AMD EPYC).", "r²SCAN+SOC single point with band energies (42 atoms, 12 k-points, with a search for the band edges over many further k-points): 4 s on one H100 GPU.", "r²SCAN-based global hybrid+SOC single point with band energies (42 atoms, 6 k-points, bands at 1 k-point): 48 min on 16 vCPUs (Intel Xeon).", "Together these used 17 vCPU-hours and 4 s of an H100."]}}